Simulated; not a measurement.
{"formula": "Sc2CoNi3", "space_group": "R-3m", "property": "magnetic ground state among collinear orders", "method": {"name": "r²SCAN", "program": "dft", "known_error": "On metals of V to Ni other than oxides and halides in our tests, it told rightly whether a magnet has a net moment or is an antiferromagnet in 82 of 96, made strong magnets' net moments 14% too large on average, and gave moments to 13 of 22 that have no magnetic order. Its competing phases and elements may have used any of our builds. Put on one zero, their energies agreed within 0.13 meV per atom in nine of ten, but about one magnetic run in fifty ended in another state."}, "notes": ["The moments are spins alone, and a site's is that within a sphere whose radius is about 0.4 of its atom's shortest bond.", "Moments that are too large can reverse the polarisation's sign, as they do in iron.", "r²SCAN puts the magnetic metals Cr, Fe and Co too low in energy beside many of their compounds, so one that has been made can seem unstable, most of all where that element is among its competing phases.", "In our tests r²SCAN made most magnetic metals' net moments too large, a few by over half. A weak moment can be several times too large, and even a large one may not be real."], "caution": "Some of these results are doubtful; see the notes after them.", "values": {"magnetic_order": "ferromagnetic", "kind_of_order_is_decided_in_this_method": true, "net_moment_μB_per_formula_unit": 1.26, "magnetisation_T": 0.18, "site_moments_μB": {"Sc": -0.19, "Co": 1.37, "Ni": 0.23}, "spin_polarisation_at_fermi_level_percent": -16, "list_of_orders": [{"order": "parallel spins", "energy_meV_per_magnetic_atom": 0}, {"order": "spins opposed in all of the Co–Co pairs at 4.84 Å", "energy_meV_per_magnetic_atom": 16.7}, {"order": "spins opposed in half of the Co–Co pairs at 4.84 Å", "energy_meV_per_magnetic_atom": 18.4}, {"order": "spins opposed in 1/3 of the Co–Co pairs at 4.84 Å", "energy_meV_per_magnetic_atom": 22}]}, "structure": {"cell": {"a": 4.867, "c": 11.837}, "sites": [["Sc", "6c", 0, 0, 0.3747], ["Co", "3a", 0, 0, 0], ["Ni", "9d", 0.5, 0, 0.5]], "relaxed_in": "r²SCAN", "starting_structure": "a calculated one from the Alexandria database"}, "ground_state": {"method": "r²SCAN", "program": "dft", "energy_above_hull_meV_per_atom": 44}, "notes_on_the_results": {"notes": ["By their coarse meshes of k-points, the list's energies can be several meV off.", "The polarisation is averaged over about 0.1 eV, and is negative since it favours the minority spin.", "This is the lowest state found from six collinear starts. The list's distances and energies, per Co, are from rougher runs with fewer k-points, on the structure relaxed from parallel spins. With the two compared states relaxed and with the full k-points, the best other state (spins opposed in 1/3 of the pairs at 4.84 Å) lies 14.9 meV per Co higher. The list leaves out further states, from +31 up."]}}